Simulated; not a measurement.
{"formula": "Ag3FeCl2F6", "space_group": "C2/m", "property": "plasma frequency and Fermi velocity", "method": {"name": "r²SCAN+U (U = 2.5 eV on Fe)", "program": "The DFT code and BoltzTraP2 26.3.1", "known_error": "In our tests on 28 metals, its plasma frequencies missed the measured ones by 13% in the median and were mostly too high, most of all in the magnets Fe and FeSn, at 1.7 and 2.6 times the measured."}, "notes": ["BoltzTraP2 interpolated the bands from 767 irreducible k-points. The sums over the Fermi surface are at 300 K, without spin–orbit coupling. The plasma frequency is Drude's, unscreened. All electrons are taken to have one mean free path λ, which isn't calculated. Correlations that make electrons heavier are left out.", "These figures depend on the U, and this method can leave a real Mott insulator metallic.", "These are the figures of the magnetic order that is given, and can change much with that order.", "The remaining notes are on the crystal's structure and ground state.", "r²SCAN+U can choose the wrong magnetic order, or give one to a crystal that really has none."], "caution": "Some of these results are doubtful; see the notes after them.", "values": {"plasma_frequency_eV": 0.66, "rms_fermi_velocity_1e5_m_per_s": 1.23, "resistivity_times_mean_free_path_1e-16_ohm_m2": 151, "lowest_plasma_frequency_eV": 0.5, "highest_plasma_frequency_eV": 0.89, "resistivity_times_mean_free_path_along_best_axis_1e-16_ohm_m2": 90.7, "resistivity_times_mean_free_path_along_worst_axis_1e-16_ohm_m2": 228, "spin_polarisation_of_current_percent": 6}, "structure": {"cell": {"a": 11.95, "b": 6.465, "c": 5.017, "beta": 94.7}, "sites": [["Ag", "2a", 0, 0, 0], ["Ag", "4f", 0.25, 0.25, 0.5], ["Fe", "2d", 0, 0.5, 0.5], ["Cl", "4i", 0.1846, 0, 0.8146], ["F", "4i", 0.3678, 0, 0.2668], ["F", "8j", 0.0744, 0.2783, 0.3042]], "relaxed_in": "r²SCAN+U (U = 2.5 eV on Fe)", "starting_structure": "a calculated one from the Alexandria database"}, "ground_state": {"method": "r²SCAN+U", "program": "dft", "energy_above_hull_meV_per_atom": 57, "magnetic_order": "ferrimagnetic", "kind_of_order_is_decided_in_this_method": false}, "notes_on_the_results": {"notes": ["The plasma frequency is 0.89 eV at 10° from [10−1], 0.51 along b and 0.50 at 32° from the normal to the ab plane, with a root mean square of 0.66.", "The resistivity times λ is 90.7 × 10⁻¹⁶ Ω m² at 10° from [10−1], 227 at 32° from the normal to the ab plane and 228 along b, with a harmonic mean of 151.", "The mean plasma frequency is 0.48 eV for the majority spin and 0.45 eV for the minority spin, which add in squares. In these sums the two spins have 0.12 and 0.06 states per eV and atom, with root-mean-square velocities of 1.08 and 1.51 × 10⁵ m/s. With one relaxation time, the current's spin polarisation is 6%, in favour of the majority spin.", "In this method it has few carriers, whose number rests on a slight overlap of the bands, so these figures are only rough.", "The remaining notes are on the crystal's structure and ground state.", "The magnetic order is undecided, since the runs disagree on how the lowest states rank.", "The crystal comes out as a metal with its U, which suits insulators: a U favours moments, and an order of charges or orbitals that would open a gap can be missed."]}, "run_times": {"this_property": ["r²SCAN+U single point with band energies, 6 runs (12 atoms, 448 k-points, spin-polarised): from 39 s (bands at 114 k-points) to 1.8 min (bands at 384 k-points) on 16 vCPUs (Intel Xeon), summing to 7.2 min.", "BoltzTraP2, band interpolation and Boltzmann transport, 3 runs (12 atoms, 5 bands): from 4 s (114 irreducible k-points) to 5 s (767 irreducible k-points) on 4 vCPUs (AMD EPYC), summing to 13 s.", "Together these used 1.9 vCPU-hours."]}}